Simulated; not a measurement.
{"formula": "Ba2GaTiS5", "space_group": "Cmc2_1", "property": "a calculation that gave no result", "of": {"calculation": "magnetocrystalline anisotropy", "settings": {"functional": "r2SCAN", "self-consistent": false}}, "method": {"name": "magnetocrystalline anisotropy, for the crystal as relaxed in r²SCAN+rVV10", "program": "dft"}, "notes": ["The remaining notes are on the crystal's structure and ground state.", "Without a U, the gap in r²SCAN+rVV10 of a compound with moments on an open d shell can be several times too narrow.", "r²SCAN+rVV10 can choose the wrong magnetic order, or give one to a crystal that really has none."], "structure": {"cell": {"a": 3.944, "b": 17.7, "c": 12.508}, "sites": [["Ba", "4a", 0, 0.1211, 0], ["Ba", "4a", 0, 0.1352, 0.3802], ["Ga", "4a", 0, 0.4374, 0.2514], ["Ti", "4a", 0, 0.2118, 0.6675], ["S", "4a", 0, 0.0555, 0.6495], ["S", "4a", 0, 0.294, 0.0446], ["S", "4a", 0, 0.3122, 0.3061], ["S", "4a", 0, 0.343, 0.6859], ["S", "4a", 0, 0.5005, 0.4048]], "relaxed_in": "r²SCAN+rVV10", "starting_structure": "a calculated one from the Alexandria database"}, "ground_state": {"method": "r²SCAN+rVV10", "program": "dft", "energy_above_hull_meV_per_atom": 46, "magnetic_order": "antiferromagnetic"}, "notes_on_the_results": {"notes": ["The anisotropy is not settled, since the spins' response to spin–orbit coupling could not be solved in second variation. Self-consistent runs, which don't need that response, weren't made."]}, "run_times": {"this_calculation": ["r²SCAN single point with force-theorem magnetic anisotropy, stopped by an error (18 atoms, 60 k-points, spin-polarised): 2.0 min on 16 vCPUs (AMD EPYC).", "r²SCAN single point (18 atoms, 60 k-points, spin-polarised): 44 s on 16 vCPUs (AMD EPYC).", "pymatgen, Ewald sums of magnetic dipoles: 1 s on 4 vCPUs (AMD EPYC).", "Together these used 45 vCPU-minutes."]}}